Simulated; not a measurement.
{"formula": "Y3Sb2Se", "space_group": "P-3m1", "property": "electric field gradients and quadrupole couplings", "method": {"name": "r²SCAN+rVV10", "program": "dft", "known_error": "In our tests on 74 crystals, 83 quadrupole couplings of various elements lay typically 10% from the measured ones, and within 25% four times in five, though small ones can be far off."}, "notes": ["The gradients are for atoms at rest. Vzz is the tensor's principal value of largest size. A coupling is the size of eQVzz/h, for the isotope's tabulated quadrupole moment Q (Stone, IAEA, INDC(NDS)-0833, 2021). A site's number counts its element's sites in the structure's order.", "Spin–orbit coupling is left out, which can move the gradients at and beside Sb. In our tests it moved some heavy elements' by next to nothing, and Bi's in Bi₂Se₃ by over half."], "caution": "Some of these results are doubtful; see the notes after them.", "structure": {"cell": {"a": 4.275, "c": 10.446}, "sites": [["Y", "1a", 0, 0, 0], ["Y", "2d", "1/3", "2/3", 0.3422], ["Sb", "2d", "1/3", "2/3", 0.8264], ["Se", "1b", 0, 0, 0.5]], "relaxed_in": "r²SCAN+rVV10", "starting_structure": "a calculated one from the Open Quantum Materials Database"}, "values": {"sites": {"Y1": {"Vzz_1e21_V_per_m2": -0.02}, "Y2": {"Vzz_1e21_V_per_m2": 0.71, "asymmetry": 0.0}, "Sb": {"Vzz_1e21_V_per_m2": 1.49, "asymmetry": 0.0, "Vzz_axis": "along c", "isotope": "121Sb", "quadrupole_coupling_size_MHz": 19.5, "highest_NQR_line_MHz": 5.85}, "Se": {"Vzz_1e21_V_per_m2": -4.28, "asymmetry": 0.0}}}, "ground_state": {"method": "r²SCAN+rVV10", "program": "dft", "energy_above_hull_meV_per_atom": 10, "magnetic_order": "none"}, "notes_on_the_results": {"notes": ["By Löwdin's projections, Sb's p orbital along the axis of Vzz holds 1.34 electrons, and the two across it 1.33 each on average. These counts move charge from anions to cations, so they compare only between sites with like neighbours, and to about 0.03 electron. In our tests an imbalance of under 0.2 electron followed the gradient poorly.", "At Y1, Y2 and Se, a coarser mesh of k-points may change the gradient by up to a quarter, or by 0.04 × 10²¹ V/m² where it is small.", "At Y1 the asymmetry comes out as 0.00. Only Vzz is given as a value, and it shows only that the gradient is near zero, since in a metal so small a one may be mostly the k-mesh's noise.", "The remaining notes are on the crystal's structure and ground state.", "The crystal lies 10 meV per atom above another structure of this formula, one from OQMD in space group Immm."]}, "run_times": {"this_property": ["r²SCAN+rVV10 single point with electric field gradients, 2 runs (6 atoms): 7 s (1,125 k-points) and 13 s (2,888 k-points) on 16 vCPUs (AMD EPYC).", "r²SCAN+rVV10 single point (6 atoms, 576 k-points): 22 s on 4 vCPUs (AMD EPYC).", "Together these used 6.8 vCPU-minutes."]}}